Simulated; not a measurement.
{"formula": "MgCuAl2", "space_group": "Cmcm", "property": "relaxed structure and formation energy", "method": {"name": "r²SCAN", "program": "dft", "known_error": "On alloys and other crystals with few anions or none in our tests, it missed measured formation enthalpies by 0.05 eV per atom and volumes by 1.5% on average."}, "notes": ["A learned potential took the relaxation's first steps, and DFT finished it. No distortion of lower symmetry was looked for, except any that an order of spins or orbitals brings, so the crystal may be unstable against one.", "The hull is built from a list of measured and predicted phases of these elements, in the same method. Most of those were relaxed by a learned potential and then loosely by DFT, which in a few left the potential's cell as it was.", "In our tests the cohesive energies of 22 transition metals missed by 0.4 eV per atom on average, and a compound carries its elements' errors in proportion.", "The states at the Fermi level are averaged over about 0.1 eV.", "The formation energy is relative to hcp Mg, fcc Cu and fcc Al.", "Our list of phases has no other structure of this formula, so none was compared."], "structure": {"cell": {"a": 3.988, "b": 9.222, "c": 7.054}, "sites": [["Mg", "4c", 0, 0.0651, 0.25], ["Cu", "4c", 0, 0.7804, 0.25], ["Al", "8f", 0, 0.3547, 0.0555]], "relaxed_in": "r²SCAN", "before_relaxation": {"source": "a measured one from the Crystallography Open Database", "space_group": "Cmcm", "cell": {"a": 4.012, "b": 9.265, "c": 7.124}, "sites": [["Mg", "4c", 0, 0.0651, 0.25], ["Cu", "4c", 0, 0.7801, 0.25], ["Al", "8f", 0, 0.3558, 0.0556]]}}, "values": {"formation_energy_eV_per_atom": -0.192, "energy_above_hull_meV_per_atom": 0, "cohesive_energy_eV_per_atom": 3.39, "band_gap_eV": 0.0, "states_at_fermi_level_per_eV_per_atom": 0.27, "unenhanced_sommerfeld_coefficient_mJ_per_K2_per_mol_of_atoms": 0.63, "density_g_per_cm3": 3.63, "volume_Å3_per_atom": 16.21, "magnetic_order": "none", "dimensions_of_bonding": 3, "is_polar": false, "nearest_neighbours_Å": {"Cu–Al": 2.49, "Mg–Cu": 2.63}, "neighbours": {"Mg": "3 Cu (1 at 2.63 and 2 at 2.81 Å) and 10 Al (2 at 3.00, 4 at 3.03 and 4 at 3.10 Å)", "Cu": "6 Al (2 at 2.49 and 4 at 2.52 Å) and 3 Mg (1 at 2.63 and 2 at 2.81 Å)", "Al": "3 Cu (1 at 2.49 and 2 at 2.52 Å), 4 Al (1 at 2.74, 1 at 2.79 and 2 at 2.88 Å) and 5 Mg (1 at 3.00, 2 at 3.03 and 2 at 3.10 Å)"}, "shortest_distances_of_other_pairs_Å": {"Mg–Mg": 3.73, "Cu–Cu": 3.99}, "lowest_mixture_of_other_formulas": [{"formula": "Mg2CuAl3", "space_group": "P6_3/mmc", "share_of_atoms": 0.5, "formation_energy_eV_per_atom": -0.118, "structure_is_from": "Alexandria"}, {"formula": "CuAl2", "space_group": "Fm-3m", "share_of_atoms": 0.25, "formation_energy_eV_per_atom": -0.211, "structure_is_from": "the Materials Project"}, {"formula": "MgCuAl", "space_group": "Cmcm", "share_of_atoms": 0.25, "formation_energy_eV_per_atom": -0.215, "structure_is_from": "our own calculations"}], "energy_above_that_mixture_meV_per_atom": -27}, "measured": ["Measured at an unlisted temperature: a = 4.012 Å, b = 9.265 Å and c = 7.124 Å (Zeitschrift für Naturforschung B 60, 491, 2005; COD 7222567). The relaxed volume is 2.0% smaller. In the measured cell, the relaxed fractional coordinates put every atom within 0.01 Å of its measured place.", "The measured enthalpy of formation is −0.164 eV per atom, taken here to be of the form with space group Cmcm (quoted by Wolverton, Acta Materialia, 2001).", "A measured enthalpy of formation is usually for about 298 K, and from the elements in their standard states. It includes zero-point motion and the heat that the compound and its elements take up from 0 K, which a calculated formation energy leaves out.", "Measured: formation enthalpy -63.22 kJ/mol.", "Measured: formation enthalpy -63.3 kJ/mol.", "Measured: formation enthalpy -0.1638 eV/atom.", "Measured: volume 16.55 Å³/atom (diffraction)."], "notes_on_the_results": {"notes": ["The relaxed crystal is itself among the listed phases, one from the Materials Project, and the Materials Project or the COD lists a sample in its space group.", "No moments survive from a start with parallel spins."]}, "run_times": {"relaxation_and_ground_state": ["r²SCAN single point, 4 runs (8 atoms): from 5 s (240 k-points, light settings) to 18 s (800 k-points) on 4 vCPUs, summing to 41 s.", "r²SCAN relaxation (8 atoms, 288 k-points, 4 steps): 15 s on 16 vCPUs (AMD EPYC).", "r²SCAN relaxation (8 atoms, 800 k-points, 4 steps): 56 s on 4 vCPUs (Intel Xeon 6975P-C).", "r²SCAN single point with band energies (8 atoms, 400 k-points, bands at 295 k-points): 16 s on 4 vCPUs (AMD EPYC 9R45).", "Together these used 12 vCPU-minutes."]}}